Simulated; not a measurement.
{"formula": "Sr8P5F", "space_group": "I-4", "property": "Seebeck coefficient against doping and temperature", "of": {"carriers": "holes"}, "method": {"name": "Boltzmann equation at a constant relaxation time, on r²SCAN's bands with spin–orbit coupling and without rVV10", "program": "The DFT code and BoltzTraP2 26.3.1", "known_error": "In our only tests with gaps over 1 eV in r²SCAN, on three oxides and TiCoSb, whose gaps reach 2.2 eV, it fell short of all 14 measured coefficients, typically by a third."}, "notes": ["BoltzTraP2 interpolated the bands from 78 k-points that symmetry leaves distinct, and misses further points near the edges by about 1 meV.", "Each mass is that of one parabolic band with as many holes and the same conductivity or Seebeck coefficient.", "The values without an axis are for grains of all orientations side by side.", "While one sign of carrier conducts, the coefficient depends on how the relaxation time changes with energy, and not on its length. The second set of values has scattering in proportion to the density of states, which in doped crystals missed measurements by more, nearly always falling short, and sometimes had the wrong sign.", "The highest power factor is sought among the dopings of 10¹⁷ to 10²¹ per cm³ that give the coefficient the carriers' own sign, and leave the Fermi level within 0.5 eV of the gap.", "Doping only moves the Fermi level in the static crystal's bands, which is crude at 10²¹ per cm³. Phonon drag and polarons are left out, and whether the crystal can be so doped or so heated isn't calculated.", "The remaining notes are on the crystal's structure and ground state.", "The gap in r²SCAN+rVV10 is typically 20 to 30% too narrow, by our tests."], "values": {"net_doping_per_cm3": [1e+18, 1e+19, 1e+20, 1e+21], "seebeck_coefficient_microvolt_per_K": {"300 K": [546, 351, 171, 46], "600 K": [643, 445, 252, 84], "900 K": [692, 496, 300, 116]}, "seebeck_coefficient_with_scattering_by_density_of_states_microvolt_per_K": {"300 K": [451, 261, 110, 4], "600 K": [567, 370, 183, 24], "900 K": [617, 429, 234, 54]}, "seebeck_coefficient_by_axis_microvolt_per_K": {"a": {"300 K": [546, 351, 172, 45], "600 K": [643, 445, 251, 83], "900 K": [692, 495, 299, 115]}, "c": {"300 K": [546, 350, 170, 49], "600 K": [644, 447, 254, 88], "900 K": [693, 499, 303, 121]}}, "conductivity_over_relaxation_time_1e18_per_ohm_m_s": {"300 K": [0.029, 0.29, 2.8, 20], "600 K": [0.024, 0.24, 2.3, 17], "900 K": [0.018, 0.18, 1.7, 13]}, "conductivity_over_relaxation_time_by_axis_1e18_per_ohm_m_s": {"a": {"300 K": [0.032, 0.32, 3.1, 23], "600 K": [0.027, 0.27, 2.6, 19], "900 K": [0.02, 0.2, 1.9, 14]}, "c": {"300 K": [0.022, 0.22, 2.1, 16], "600 K": [0.018, 0.18, 1.8, 13], "900 K": [0.014, 0.14, 1.3, 10]}}, "undoped_seebeck_coefficient_microvolt_per_K": {"900 K": -357}, "undoped_seebeck_coefficient_with_scattering_by_density_of_states_microvolt_per_K": {"900 K": -706}, "undoped_seebeck_coefficient_by_axis_microvolt_per_K": {"a": {"900 K": -58}, "c": {"900 K": -632}}, "undoped_conductivity_over_relaxation_time_1e18_per_ohm_m_s": {"900 K": 0.0012}, "undoped_conductivity_over_relaxation_time_by_axis_1e18_per_ohm_m_s": {"a": {"900 K": 0.00089}, "c": {"900 K": 0.0019}}, "undoped_carriers_of_each_sign_per_cm3": {"900 K": 1.9e+16}, "fermi_level_below_the_valence_band_top_eV": {"300 K": [-0.09, -0.03, 0.05, 0.2], "600 K": [-0.25, -0.13, 0.0, 0.17], "900 K": [-0.45, -0.27, -0.08, 0.13]}, "conductivity_mass_in_electron_masses": {"300 K": [0.98, 0.98, 1.0, 1.4], "600 K": [1.2, 1.2, 1.2, 1.7], "900 K": [1.6, 1.6, 1.6, 2.2]}, "seebeck_mass_in_electron_masses": {"300 K": [1.5, 1.5, 1.6, 1.6], "600 K": [1.6, 1.6, 1.6, 1.5], "900 K": [1.6, 1.6, 1.6, 1.4]}, "highest_power_factor_over_relaxation_time_1e10_W_per_m_K2_s": {"300 K": 8.5, "600 K": 18, "900 K": 22}, "doping_at_that_power_factor_per_cm3": {"300 K": 2e+20, "600 K": 3e+20, "900 K": 4e+20}, "seebeck_coefficient_at_that_power_factor_microvolt_per_K": {"300 K": 135, "600 K": 166, "900 K": 184}, "gap_of_these_bands_eV": 1.37}, "structure": {"cell": {"a": 9.104, "c": 9.268}, "sites": [["Sr", "8g", 0.0632, 0.1873, 0.3035], ["Sr", "8g", 0.0734, 0.311, 0.9264], ["P", "2a", 0, 0, 0], ["P", "8g", 0.1309, 0.2501, 0.6169], ["F", "2c", 0, 0.5, 0.25]], "relaxed_in": "r²SCAN+rVV10", "starting_structure": "a calculated one from the Alexandria database"}, "ground_state": {"method": "r²SCAN+rVV10", "program": "dft", "energy_above_hull_meV_per_atom": 49, "magnetic_order": "none"}, "notes_on_the_results": {"notes": ["The bands have a gap of 1.37 eV, against a gap of 1.38 eV without spin–orbit coupling.", "Within 0.3 eV of their top, the valence bands have maxima at Γ (one valley) and at Γ (one valley, 0.03 eV lower).", "The undoped values hang on the gap, and the coefficient above all on the assumption that electrons and holes have the same relaxation time. At 900 K they hold only for a perfect crystal, since a real one's defects can outnumber so few carriers. At 300 and 600 K the gap is too wide for the sums to give them."]}, "run_times": {"this_property": ["r²SCAN single point, 2 runs (14 atoms): 21 s (3×3×3 k-mesh) and 34 s (96 k-points) on 4 vCPUs.", "r²SCAN single point with band energies, 2 runs (14 atoms, 3×3×3 k-mesh): 11 s (bands at 3 k-points) and 58 s (bands at 44 k-points) on 4 vCPUs (Intel Xeon).", "r²SCAN+SOC single point with band energies, 3 runs (14 atoms, 3×3×3 k-mesh): from 17 s (bands at 18 k-points) to 36 s (bands at 54 k-points) on 16 vCPUs (AMD EPYC), summing to 75 s.", "BoltzTraP2, band interpolation and Boltzmann transport (14 atoms, 32 bands, 78 irreducible k-points): 7 s on 4 vCPUs (Intel Xeon).", "BoltzTraP2, band interpolation and search for valleys (14 atoms, 32 bands, 78 irreducible k-points): 2 s on 4 vCPUs (Intel Xeon).", "Together these used 29 vCPU-minutes."]}}